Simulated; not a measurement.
{"formula": "K5AgO2S", "space_group": "P4/mmm", "property": "point defect", "of": {"defect": "Ba on K's site", "site": ["K", "4i", 0, 0.5, 0.2394]}, "method": {"name": "r²SCAN+rVV10 supercell at one k-point, searched from several starting structures in PBEsol, corrected for its size, and set against HSE06's band edges", "program": "VASP 6.6.1, with our DFT code for the band edges and the permittivity, and pydefect 0.10.1 for the correction"}, "notes": ["Only the nearest neighbours are listed, so longer bonds may be left out.", "The remaining notes are on the crystal's structure and ground state.", "r²SCAN+rVV10 puts Cu's and Ag's filled d levels too high, so such a compound's gap is typically 0.6 to 1.1 eV too narrow, and can close."], "caution": "Some of these results are doubtful; see the notes after them.", "structure": {"cell": {"a": 5.166, "c": 9.114}, "sites": [["K", "1a", 0, 0, 0], ["K", "4i", 0, 0.5, 0.2394], ["Ag", "1b", 0, 0, 0.5], ["O", "2g", 0, 0, 0.2803], ["S", "1c", 0.5, 0.5, 0]], "relaxed_in": "r²SCAN+rVV10", "starting_structure": "a calculated one from the Open Quantum Materials Database"}, "values": {"stable_charges": null, "transition_levels": null, "formation_energy_with_fermi_level_at_valence_band_top_eV": null, "formation_energy_with_fermi_level_in_mid_gap_eV": null}, "ground_state": {"method": "r²SCAN+rVV10", "program": "our DFT code", "energy_above_hull_meV_per_atom": 33, "magnetic_order": "none"}, "notes_on_the_results": {"notes": ["Charges from +1 to −1 were calculated, in a supercell of 54 atoms whose images lie 11.6 Å apart. There, at one mean-value k-point, away from Γ, VASP relaxed ten defect structures with PBEsol, and then, with r²SCAN+rVV10, the best at each charge that the defect held. A relaxation stops, often at its first step in the second functional, once it is predicted to gain under 4 meV more in the first or 8 meV in the second, and that gain is counted. One that runs out of steps may have up to 50 meV left. The size correction (after Kumagai and Oba) uses a static permittivity of 7.2 to 8.4 by axis. Of two sites it is on the one that is lowest at a charge of +1, by 0.13 eV in PBEsol. Its other charges were started only there, and on another site its levels may differ.", "The band edges are HSE06's, by our DFT code, 2.9 eV apart. Aligned by the mean electrostatic potential, HSE06's valence-band top lies 0.70 eV below r²SCAN+rVV10's, and its conduction-band bottom 0.47 eV above r²SCAN+rVV10's, whose gap is 1.76 eV with the supercell's settings. Unless it is said below, a deep level stays put while those edges move, so its depth changes by that edge's shift.", "The defect's levels aren't settled, since at a charge of −1 the whole cell rearranged. Started from the same rearrangement, the perfect supercell gains nothing that matters in PBEsol, so the rearrangement is the defect's own, and reaches too far for this cell.", "The study goes on without counting those runs of the defect, so none of the numbers below is settled. That leaves no calculated state at a charge of −1, though one there may be stable. It may lie far lower, so any formation energy below may be far too high, and any charge beyond those that were calculated is a guess. As the Fermi level rises through the gap, the defect's charge goes from +1 to 0. (+1/0) lies 2.74 eV above the valence-band top and 0.19 eV below the conduction-band bottom. At a charge of 0 the electron has a wide orbital made of the band's own states, so that electron's energy is counted from the conduction-band bottom, and moves with it from r²SCAN to HSE06.", "At a charge of +1, it has 2 O at 2.53 Å and 2 S at 3.17 Å, where K had 2 O at 2.61 Å and 2 S at 3.38 Å, and lies 0.3 Å off the site. At a charge of 0, with one unpaired electron, it has 2 O at 2.52 Å and 2 S at 3.19 Å, where K had 2 O at 2.61 Å and 2 S at 3.38 Å, and lies 0.3 Å off the site.", "Formation energy, not settled: 0.82 eV with the Fermi level in mid-gap (−0.64 eV at the valence-band top and 2.10 eV at the conduction-band bottom), under the conditions of growth that favour the defect most, with chemical potentials, counted from the elements at 0 K, of −2.94 eV for Ba and −0.46 eV for K, in equilibrium with solid K₂O from the Materials Project, solid K₂S from the Materials Project, solid K₂SO₄ from the Materials Project and solid BaO from the Materials Project. Where the energy is below zero, the defect would form until it had moved the Fermi level. These energies put the crystal 33 meV per atom above its competing phases of other formulas, so it is taken as level with them, which narrows the chemical potentials' range or fixes them.", "At a charge of 0 the defect can capture a hole from the valence-band top, which frees 2.74 eV. Its luminescence isn't settled, since its levels aren't, so these numbers are only for information. The atoms then move, by 3.4 amu^½ Å in mass-weighted distance, and give 0.49 eV to phonons, so the emission peaks at 2.25 eV. Of that relaxation, 0.24 eV is the correction for the cell's size, mostly for the ions' polarisation beyond it. The motion and its forces are only those within the cell. By the forces that set off that motion, the phonons' mean energy is 27 meV, and so the Huang–Rhys factor is 19. That makes the band 0.27 eV wide at half its height in the cold, and 0.39 eV at 300 K. The two states' parabolas cross 2.6 eV up, which is the classical barrier to capture without light. Any error in HSE06's gap passes into these energies.", "At a charge of −1 at least one starting structure didn't settle, or rearranged the whole cell, and is left out. At a charge of −1 the extra electrons spread widely from each of the search's usual starting structures that settled in PBEsol, whose conduction band lies too low. So three distorted starting structures were relaxed again at a k-point where that band lies 0.15 eV higher. None gave a settled structure with those electrons localised in the gap. A DX centre isn't ruled out."], "on_the_method": {"known_error": "Twenty donors' levels were 0.15 eV from measured ones on average, but the seven deeper than 0.1 eV were 0.4 off and the worst 1.4; formation energies were 0.5 eV off for Schottky and Frenkel pairs, nearly all in halides, and a like calculation of neutral oxygen vacancies was 0.8 eV off."}}, "run_times": {"this_property": ["Our DFT code, r²SCAN single point, 2 runs (9 atoms): 5 s (75 k-points) and 7 s (150 k-points) on 4 vCPUs.", "Our DFT code, r²SCAN single point with band energies, 3 runs (9 atoms): from 5 s (75 k-points, bands at 22 k-points) to 15 s (75 k-points, bands at 45 k-points) on 4 vCPUs (Intel Xeon), summing to 34 s.", "Our DFT code, HSE06 single point with band energies (9 atoms, 75 k-points, bands at 3 k-points): 51 s on 16 vCPUs (Intel Xeon).", "Our DFT code, r²SCAN DFPT Γ-point phonons, permittivity and Born charges with their ground state (9 atoms, 64 k-points, further k-points of its own for the field's response): 59 s on 4 vCPUs (Intel Xeon Platinum 8488C).", "pydefect, finite-size charge corrections, 11 runs: 2 to 4 s each on 4 vCPUs (AMD EPYC), summing to 36 s.", "Its runs, timed or not, include those on the perfect crystal, and any on an element, but not those behind its hull of competing phases."]}}